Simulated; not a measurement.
{"formula": "AsPO5", "space_group": "P2_12_12_1", "property": "lattice thermal conductivity", "of": {"temperature_K": 300}, "method": {"name": "the phonons' Boltzmann equation with three-phonon, four-phonon and isotope scattering, and wave-like tunnelling between branches, on forces from r²SCAN", "program": "The DFT code, phono3py 4.13 and FourPhonon 1.3, with our own scripts for the force constants", "known_error": "In our test of r²SCAN near 300 K on 44 crystals that are bonded in three dimensions, it lay typically 13% above single crystals' measured values and 50% above polycrystals', and one in ten was off by a factor of 2."}, "notes": ["The conductivity is a mean over directions, for the perfect lattice as it is at 0 K, whether or not that survives to this temperature.", "The force constants were fitted to the forces in 70 randomly displaced supercells, with Born charges found by perturbation theory with r²SCAN.", "The strongest bonds set the cubic forces' share, which says little of a loosely held atom.", "The carriers' medians are weighted by the heat that each mode carries, and that of the free path needn't be the product of the other two. These medians follow whichever modes still carry the heat, so more scattering can raise them.", "Branches are counted from the lowest at each wavevector.", "The phonons' mesh has 225 wavevectors, and a listed mode's share of the heat is that of all its equivalent wavevectors together. The modes nearest Γ also stand for the longer waves that the mesh misses, so their shares, and those of the lowest frequencies, depend on the mesh.", "Tunnelling between branches is in the conductivity, and is left out of the shares of the heat and of the medians.", "The grains' walls are taken to scatter every phonon.", "An element's sites are numbered in the order in which the structure lists them.", "Wavevectors q are in the reciprocal axes of the conventional cell.", "The remaining notes are on the crystal's structure and ground state.", "The gap in r²SCAN is typically 20 to 30% too narrow, by our tests."], "caution": "Some of these results are doubtful; see the notes after them.", "structure": {"cell": {"a": 4.549, "b": 8.181, "c": 8.471}, "sites": [["As", "4a", 0.1229, 0.1501, 0.4017], ["P", "4a", 0.1121, 0.534, 0.7828], ["O", "4a", 0.0436, 0.5037, 0.9597], ["O", "4a", 0.0886, 0.82, 0.0394], ["O", "4a", 0.1571, 0.5964, 0.2465], ["O", "4a", 0.1636, 0.0206, 0.8216], ["O", "4a", 0.2136, 0.7117, 0.7521]], "relaxed_in": "r²SCAN", "starting_structure": "a measured one from the Crystallography Open Database"}, "values": {"conductivity_W_per_m_K": 9.5, "conductivity_by_axis_W_per_m_K": null, "isotopically_pure_conductivity_W_per_m_K": 9.5, "conductivity_in_100_nm_grains_W_per_m_K": 6.1, "frequency_below_which_heat_is_carried_in_100_nm_grains_cm-1": {"50%": 112, "90%": 261}, "percent_of_heat_by_the_lowest_three_branches_in_100_nm_grains": 49, "lattice_thermal_diffusivity_mm2_per_s": 4.2, "isochoric_heat_capacity_MJ_per_m3_K": 2.27, "heat_carriers": {"median_free_path_nm": 47, "median_speed_km_per_s": 4.1, "median_lifetime_ps": 10, "percent_of_heat_capacity_that_carries_half_the_heat": 0.92}, "frequency_below_which_heat_is_carried_cm-1": {"50%": 89, "90%": 203}, "percent_of_heat_by_frequency_cm-1": {"0 to 50": 19, "50 to 100": 40, "100 to 150": 22, "150 to 200": 8, "200 to 250": 3, "250 to 300": 2, "over 300": 5}, "percent_of_heat_by_branch": {"1": 21, "2": 28, "3": 11, "4": 12, "5": 4, "6": 3, "7 to 84": 21}, "modes_that_carry_the_most_heat": [{"branch": 2, "at": "q = (1/9, 0, 0)", "equivalent_wavevectors": 2, "frequency_cm-1": 44, "speed_km_per_s": 5.2, "lifetime_ps": 54, "percent_of_heat": 3.6}, {"branch": 1, "at": "q = (1/9, 0, 0)", "equivalent_wavevectors": 2, "frequency_cm-1": 39, "speed_km_per_s": 4.9, "lifetime_ps": 59, "percent_of_heat": 3.5}, {"branch": 4, "at": "q = (1/9, 0, 1/5)", "equivalent_wavevectors": 4, "frequency_cm-1": 93, "speed_km_per_s": 6.9, "lifetime_ps": 16, "percent_of_heat": 3.0}, {"branch": 2, "at": "q = (0, 1/5, 0)", "equivalent_wavevectors": 2, "frequency_cm-1": 42, "speed_km_per_s": 4.9, "lifetime_ps": 50, "percent_of_heat": 2.9}, {"branch": 3, "at": "q = (0, 0, 1/5)", "equivalent_wavevectors": 2, "frequency_cm-1": 55, "speed_km_per_s": 6.7, "lifetime_ps": 27, "percent_of_heat": 2.8}, {"branch": 2, "at": "q = (0, 0, 1/5)", "equivalent_wavevectors": 2, "frequency_cm-1": 41, "speed_km_per_s": 5.0, "lifetime_ps": 46, "percent_of_heat": 2.7}, {"branch": 2, "at": "q = (1/9, 0, 1/5)", "equivalent_wavevectors": 4, "frequency_cm-1": 55, "speed_km_per_s": 4.6, "lifetime_ps": 30, "percent_of_heat": 2.6}, {"branch": 4, "at": "q = (1/9, 0, 0)", "equivalent_wavevectors": 2, "frequency_cm-1": 71, "speed_km_per_s": 6.5, "lifetime_ps": 24, "percent_of_heat": 2.5}], "heat_capacity_weighted_anharmonic_linewidth_percent_of_frequency": 0.97, "cubic_forces_at_classical_thermal_displacements_percent_of_harmonic": 12, "four_phonon_percent_of_heat_carrying_phonons_scattering": 11, "tunnelling_percent_of_conductivity": 4}, "ground_state": {"method": "r²SCAN", "program": "dft", "energy_above_hull_meV_per_atom": 0, "magnetic_order": "none"}, "notes_on_the_results": {"notes": ["The values by direction aren't settled, since the mesh of phonons is too coarse for them.", "The conductivity would be 17% higher without four-phonon scattering, and 3% lower in the relaxation-time approximation.", "Our own correction for the longest sound waves, which phono3py's mesh samples poorly, gives 15% of the conductivity.", "Tunnelling isn't calculated again for the mean values without four-phonon scattering, with one isotope of each element and in grains, but is held at 0.33 W/(m K).", "By the fitted force constants, the lowest optical mode at Γ is 52 cm⁻¹, with 60% of its kinetic energy on O (21% on O4 and 18% on O3), 22% on As and 18% on P; and the lowest mode of the waves that double the cell, at q = (0, 1/2, 0), is 76 cm⁻¹, with 71% of its kinetic energy on O (25% on O3 and 19% on O2), 15% on As and 14% on P.", "A separate calculation of its harmonic spectrum, by frozen waves, found no imaginary mode at its own wavevectors.", "The remaining notes are on the crystal's structure and ground state.", "An estimate puts this formula's other structure higher. It rests on a stored DFT result in the DFT code's r²SCAN+rVV10, shifted by a fit to the scale of the DFT code's r²SCAN. Only the shift depends on a structure that a learned potential relaxed."]}, "run_times": {"this_property": ["Drawing of randomly displaced supercells: 4 s on 4 vCPUs (AMD EPYC).", "r²SCAN single point, 70 runs: from 7 s (140 atoms, 1 k-point) to 33 s (140 atoms, 6 k-points) on 16 vCPUs (AMD EPYC), summing to 18 min.", "r²SCAN single point, 4 runs (84 atoms, 3 k-points): 25 to 30 s each on 4 vCPUs (AMD EPYC), summing to 1.8 min.", "r²SCAN DFPT permittivity and Born charges with their ground state (28 atoms, 45 k-points, further k-points of its own for the field's response): 25 s on 16 vCPUs (AMD EPYC).", "phono3py and FourPhonon, phonon Boltzmann transport with three-phonon scattering and randomly sampled four-phonon processes, after a fit of force constants to given forces (28 atoms, 225 three-phonon q-points): 10 min on 16 vCPUs (AMD EPYC).", "Together these used 7.8 vCPU-hours."]}}